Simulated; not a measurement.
{"formula": "La2ScPt3Sn4", "space_group": "P-4m2", "property": "electric field gradients and quadrupole couplings", "method": {"name": "r²SCAN", "program": "dft", "known_error": "These runs use's own PAW data, which differ from the ground state's."}, "notes": ["The gradients are for atoms at rest. Vzz is the tensor's principal value of largest size. A coupling is the size of eQVzz/h, for the isotope's tabulated quadrupole moment Q (Stone, IAEA, INDC(NDS)-0833, 2021). A site's number counts its element's sites in the structure's order.", "Spin–orbit coupling is left out, which can move the gradients at and beside Pt and Sn. In our tests it moved some heavy elements' by next to nothing, and Bi's in Bi₂Se₃ by over half."], "caution": "Some of these results are doubtful; see the notes after them.", "values": {"sites": {"La": {"Vzz_1e21_V_per_m2": 7.42, "asymmetry": 0.54, "isotope": "139La", "quadrupole_coupling_size_MHz": 37.0, "highest_NQR_line_MHz": 7.68}, "Sc": {"Vzz_1e21_V_per_m2": -0.49, "asymmetry": 0.0, "isotope": "45Sc", "quadrupole_coupling_size_MHz": 2.63, "highest_NQR_line_MHz": 0.564}, "Pt1": {"Vzz_1e21_V_per_m2": 2.18, "asymmetry": 0.0, "Vzz_axis": "along c"}, "Pt2": {"Vzz_1e21_V_per_m2": -7.59, "asymmetry": 0.1, "Vzz_axis": "along c (towards a neighbouring Sn)"}, "Sn1": {"Vzz_1e21_V_per_m2": -11.9, "asymmetry": 0.0}, "Sn2": {"Vzz_1e21_V_per_m2": -12.6, "asymmetry": 0.0}, "Sn3": {"Vzz_1e21_V_per_m2": -14.0, "asymmetry": 0.88}}}, "structure": {"cell": {"a": 4.47, "c": 11.787}, "sites": [["La", "2g", 0, 0.5, 0.2593], ["Sc", "1a", 0, 0, 0], ["Pt", "1b", 0.5, 0.5, 0], ["Pt", "2g", 0, 0.5, 0.6274], ["Sn", "1c", 0.5, 0.5, 0.5], ["Sn", "1d", 0, 0, 0.5], ["Sn", "2g", 0, 0.5, 0.8524]], "relaxed_in": "r²SCAN", "starting_structure": "a calculated one from the Alexandria database"}, "ground_state": {"method": "r²SCAN", "program": "dft", "energy_above_hull_meV_per_atom": 94, "magnetic_order": "none"}, "notes_on_the_results": {"notes": ["By Löwdin's projections in the DFT code, Pt1's d orbitals hold 9.06 electrons, and dxy + dx²−y² − (dxz + dyz)/2 − dz² is +0.02, with z along the axis of Vzz; Pt2's d orbitals hold 9.07 electrons, and dxy + dx²−y² − (dxz + dyz)/2 − dz² is −0.05, with z along the axis of Vzz. These counts move charge from anions to cations, so they compare only between sites with like neighbours, and to about 0.03 electron. A positive imbalance makes Vzz more positive, but uneven p orbitals, which aren't counted, often outweigh it.", "The gradient at Pt1 and Pt2 is what is left of large parts that cancel.", "At La, Sc, Sn1, Sn2 and Sn3, a coarser mesh of k-points may change the gradient by up to a quarter, or by 0.04 × 10²¹ V/m² where it is small.", "We haven't compared a gradient at Pt1 and Pt2 with measurement, so the known error doesn't cover it.", "Where the asymmetry is near 1, Vzz's sign and axis say little."]}, "run_times": {"this_property": ["r²SCAN single point with electric field gradients (10 atoms, 1,620 k-points): 3.5 min on 4 vCPUs (Intel Xeon).", "r²SCAN single point with electric field gradients on a coarser k-mesh as a check (10 atoms, 784 k-points): 79 s on 4 vCPUs (Intel Xeon).", "r²SCAN single point (10 atoms, 384 k-points): 1.7 min on 4 vCPUs (Intel Xeon).", "Together these used 26 vCPU-minutes."]}}